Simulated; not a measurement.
{"formula": "ErPdBi", "space_group": "F-43m", "property": "the elastic constants, and the bulk, shear and Young's moduli, in a hybrid", "method": {"name": "small strains in a hybrid, starting from the crystal as relaxed in PBE0", "program": "dft", "run_in": "PBE0", "as_run": ["The DFT code strained the relaxed crystal in PBE0. Its stresses are corrected for a coarse k-mesh by runs of r²SCAN. r²SCAN has next to no gap there, so a second coarse mesh checks that correction. With unscreened exchange a metal's shear constants may be further off."], "in_general": "The crystal is strained slightly along each independent direction, in the hybrid that relaxed it and its own magnetic order. Each cell's atoms are relaxed on a coarse k-mesh, and r²SCAN's change of stress on a fine one corrects for that, except in a magnetic or correlated insulator, or where a strain nearly closes r²SCAN's gap. The moduli are Hill's means at 0 K. The DFT code relaxes the crystal and each strained cell's atoms, and gives the stresses. Our own scripts combine them and fit the constants.", "caveats": ["Those differ slightly, which adds to the error of any difference between the runs, and can by itself fail a check.", "Our PAW files hold the 4f electrons of Er in the core, as those of a trivalent ion, so its 4f moments and levels are left out unless a method treats that shell by name."]}, "caution": "Some of these results are doubtful; see the notes after them.", "structure": {"cell": {"a": 6.627}, "sites": [["Er", "4a", 0, 0, 0], ["Pd", "4c", 0.25, 0.25, 0.25], ["Bi", "4b", 0.5, 0.5, 0.5]], "relaxed_in": "PBE0", "starting_structure": "a calculated one from the Materials Project"}, "values": {"bulk_modulus_in_GPa": 90, "shear_modulus_in_GPa": 45, "Young's_modulus_in_GPa": 115}, "notes_on_the_results": {"notes": ["The DFT code strained the relaxed crystal in PBE0. Its stresses are corrected for a coarse k-mesh by runs of r²SCAN. r²SCAN has next to no gap there, so a second coarse mesh checks that correction. With unscreened exchange a metal's shear constants may be further off.", "Elastic constants in GPa (atoms relaxed under strains of about 2%): C₁₁ = 142, C₁₂ = 63.3, C₄₄ = 48.9.", "A polycrystal, by Hill's mean: bulk modulus 89.6 GPa, shear modulus 44.9 GPa, Young's modulus 115 GPa, Poisson's ratio 0.29.", "With 512 k-points on the coarse mesh in place of 343, the bulk and shear moduli are 89.8 and 45.0 GPa, and single strains' stiffnesses move by up to 1%.", "Held at PBE0's lattice and not its own, and with its atoms relaxed, r²SCAN gives a bulk modulus of 91.8 GPa and a shear modulus of 43.3 GPa."], "on_the_method": {"caveats": ["With 512 k-points on the coarse mesh in place of 343, the bulk and shear moduli are 89.8 and 45.0 GPa, and single strains' stiffnesses move by up to 1%."]}}, "run_times": {"this_calculation": ["r²SCAN relaxation in a fixed cell for the elastic constants (3 atoms, 16×16×16 k-mesh, 1 step): 14 s on 4 vCPUs (AMD EPYC).", "r²SCAN relaxation in a fixed cell for the elastic constants, 2 runs (3 atoms, 16×16×16 k-mesh, 4 steps): 32 to 34 s each on 16 vCPUs (AMD EPYC).", "PBE0 relaxation in a fixed cell for the elastic constants, 2 runs (3 atoms, 7×7×7 k-mesh, 3 steps): 82 s to 2.2 min each on 16 vCPUs (AMD EPYC).", "r²SCAN single point for the elastic constants, 4 runs (3 atoms): from 6 s (7×7×7 k-mesh) to 8 s (8×8×8 k-mesh) on 4 vCPUs (AMD EPYC), summing to 27 s.", "r²SCAN single point for the elastic constants, 2 runs (3 atoms, 16×16×16 k-mesh): 38 to 41 s each on 4 vCPUs (AMD EPYC).", "PBE0 single point for the elastic constants, 2 runs (3 atoms, 8×8×8 k-mesh): 55 s to 2.0 min each on 16 vCPUs.", "Together these used 2.1 vCPU-hours."]}}